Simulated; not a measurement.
{"formula": "KTl2In3F12", "space_group": "R-3m", "property": "spin–orbit splittings at the band edges", "method": {"name": "r²SCAN with spin–orbit coupling", "program": "dft", "known_error": "In our tests on 11 semiconductors with no atom heavier than tellurium, r²SCAN's split-off energies were typically 5% under the measured ones (in Carrier and Wei, arXiv:cond-mat/0403409), while its gaps are usually too narrow, and its spin splittings have had only one test against measurement (Sakano et al., arXiv:1205.3005)."}, "notes": ["The bands, and so the gap, were made self-consistent with spin–orbit coupling, with no atom moved.", "The crystal has an inversion, which with time reversal keeps every level twofold, so no band's spins are split.", "Coordinates of k are in the reciprocal axes of the conventional cell.", "The remaining notes are on the crystal's structure and ground state.", "Without spin–orbit coupling, the gap in r²SCAN of a halide of Tl or Pb is typically about 10% too narrow."], "structure": {"cell": {"a": 7.956, "c": 17.732}, "sites": [["K", "3a", 0, 0, 0], ["Tl", "6c", 0, 0, 0.3731], ["In", "9d", 0.5, 0, 0.5], ["F", "18h", 0.1234, 0.8766, 0.1437], ["F", "18h", 0.1384, 0.8616, 0.7213]], "relaxed_in": "r²SCAN", "starting_structure": "a calculated one from the Alexandria database"}, "values": {"r²SCAN_gap_without_the_coupling_eV": 4.45, "r²SCAN_gap_with_the_coupling_eV": 4.4, "valence_top_at": "near k = (0.33, 0.33, 0)", "conduction_bottom_at": "zone-boundary point k = (0, 0, 1.5)", "valence_spin_splitting_meV": 0, "valence_spin_splitting_coefficient_α_eV_Å": 0, "conduction_spin_splitting_meV": 0, "conduction_spin_splitting_coefficient_α_eV_Å": 0}, "ground_state": {"method": "r²SCAN", "program": "dft", "energy_above_hull_meV_per_atom": 19, "magnetic_order": "none"}, "notes_on_the_results": {"notes": ["Without the coupling, neither edge is a threefold level that lies clear of the other bands, so no split-off energy is given."]}, "run_times": {"this_property": ["r²SCAN+SOC single point with band energies (18 atoms, 3×3×3 k-mesh, with a search for the band edges over many further k-points): 8 s on 16 vCPUs (Intel Xeon)."]}}